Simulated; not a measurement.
{"formula": "Mg2BiN", "space_group": "R-3m", "property": "Bader charges", "method": {"name": "r²SCAN, with Bader's analysis of the density", "program": "our DFT code", "known_error": "In our tests on over 100 crystals, our DFT code's and VASP's mean charges of an element differed by 0.01 e in the median, and by about 0.3 e at most, in perchlorates, where our DFT code's match a calculation with all the electrons."}, "notes": ["A Bader charge is not an oxidation state: in a salt it's usually smaller, and in an alloy it also counts how the atoms share the space.", "Our own script averages the atoms' charges, and gives any maximum of the density on a bond between two like atoms of a non-metal or metalloid to those atoms.", "Electrons between the atoms, as in an electride, count as an atom's unless the density has a maximum there.", "The values leave out spin–orbit coupling."], "structure": {"cell": {"a": 3.307, "c": 22.271}, "sites": [["Mg", "6c", 0, 0, 0.2117], ["Bi", "3a", 0, 0, 0], ["N", "3b", 0, 0, 0.5]], "relaxed_in": "r²SCAN", "starting_structure": "a calculated one from the Alexandria database"}, "values": {"mean_charges_e": {"Mg": 1.66, "Bi": -0.83, "N": -2.5}, "mean_basin_volumes_Å3": {"Mg": 5.8, "Bi": 37.0, "N": 21.7}}, "ground_state": {"method": "r²SCAN", "program": "our DFT code", "energy_above_hull_meV_per_atom": 29, "magnetic_order": "none"}, "run_times": {"this_property": ["Our DFT code, r²SCAN single point with Bader charges (4 atoms, 3,200 k-points): 16 s on 4 vCPUs (AMD EPYC)."]}}